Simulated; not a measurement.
{"formula": "Sr3In2P4", "space_group": "Pnnm", "property": "surface energy and band edges", "of": {"face": "(0 1 0)", "termination": "Sr, with P at 0.53 Å beneath it as cut"}, "method": {"name": "r²SCAN+rVV10 on a slab, with HSE06 for the band edges that are marked so", "program": "dft", "known_error": "In our tests on ten faces, ionisation energies were on average 0.4 eV off in HSE06 and 0.8 in r²SCAN, and up to 1.1 and 1.7 too low (MgO), and seven faces' affinities 0.3 and 0.4 eV off on average, and up to 0.9 and 1.2; the surface energy is untested."}, "notes": ["The cut breaks 13.6 Sr–P (3.09 Å) bonds per nm², for the two new faces together.", "The slab is bare and stoichiometric. A learned potential (PET-OMat) chose its cut and starting positions, from which r²SCAN+rVV10 relaxed it, with its middle held. A reconstruction may have been missed."], "caution": "The crystal's structure or ground state is in some doubt; see the notes after the results.", "values": {"surface_energy_J_per_m2": 0.92, "ionisation_energy_eV": 2.95, "electron_affinity_eV": 1.96, "ionisation_energy_hse06_eV": 3.11, "electron_affinity_hse06_eV": 1.78, "gap_at_face_eV": 0.98, "tensile_surface_stress_averaged_over_directions_N_per_m": 0.2, "outer_atoms_move_out_from_slab_middle_A": {"Sr": -0.22}}, "structure": {"cell": {"a": 6.849, "b": 16.289, "c": 4.297}, "sites": [["Sr", "2a", 0, 0, 0], ["Sr", "4g", 0.2883, 0.1985, 0], ["In", "4g", 0.1341, 0.4146, 0], ["P", "4g", 0.2388, 0.5676, 0], ["P", "4g", 0.2453, 0.8339, 0]], "relaxed_in": "r²SCAN+rVV10", "starting_structure": "a calculated one from the Materials Project", "slab": {"atoms": 36, "thickness_A": 32.6, "surface_cell": {"a": 4.3, "b": 6.85, "gamma": 90.0}}}, "ground_state": {"method": "r²SCAN+rVV10", "program": "dft", "energy_above_hull_meV_per_atom": 0, "magnetic_order": "none"}, "notes_on_the_results": {"notes": ["The remaining notes are on the crystal's structure and ground state.", "Learned potentials relaxed some other structures of this formula and put them higher, and DFT didn't calculate them, so one may still be lower.", "At its size, the gap in r²SCAN+rVV10 is typically 20 to 40% too narrow, by our tests, and can be under half the real one."]}, "run_times": {"this_property": ["The learned potential PET-OMat, first guess at the structure, which DFT may not use (18 atoms): 10 s on 4 vCPUs (Intel Xeon).", "The learned potential PET-OMat, screening and relaxations of candidate slabs, 3 runs (at most 128 atoms): from 37 s (1 face) to 11 min (13 faces) on 16 vCPUs (AMD EPYC), summing to 13 min.", "r²SCAN+rVV10 relaxation in a fixed cell, 6 runs (cell with vacuum): from 17 s (18 atoms, 24 k-points, 4 steps) to 1.7 min (108 atoms, 6 k-points, 4 steps) on 16 vCPUs (AMD EPYC), summing to 5.2 min.", "r²SCAN+rVV10 single point, 11 runs: from 7 s (18 atoms, 105 k-points) to 98 s (108 atoms, 8 k-points, cell with vacuum) on 16 vCPUs (AMD EPYC), summing to 5.6 min.", "r²SCAN+rVV10 single point (18 atoms, 12 k-points, cell with vacuum): 22 s on 4 vCPUs (AMD EPYC).", "r²SCAN+rVV10 single point with band energies, 3 runs (cell with vacuum): from 65 s (36 atoms, 35 k-points, bands at 26 k-points) to 3.2 min (108 atoms, 8 k-points, bands at 14 k-points) on 16 vCPUs (AMD EPYC), summing to 6.1 min.", "r²SCAN+rVV10 single point with band energies, 2 runs (18 atoms, bands at 1 k-point): 17 s (30 k-points) and 23 s (64 k-points) on 4 vCPUs (AMD EPYC).", "HSE06 single point with band energies (18 atoms, 30 k-points, bands at 1 k-point): 26 s on 32 vCPUs (AMD EPYC).", "HSE06 single point, 3 runs (cell with vacuum): from 32 s (18 atoms, 12 k-points) to 2.1 min (72 atoms, 2 k-points) on 16 vCPUs (AMD EPYC), summing to 4.2 min.", "Together these used 9.5 vCPU-hours.", "These runs were for 3 cuts of its faces together."]}}